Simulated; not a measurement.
{"formula": "V4W3Cr2", "space_group": "C2/m", "property": "electric field gradients and quadrupole couplings", "method": {"name": "r²SCAN", "program": "dft", "known_error": "In our tests on 74 crystals, 83 quadrupole couplings of various elements lay typically 10% from the measured ones, and within 25% four times in five, though small ones can be far off."}, "notes": ["The gradients are for atoms at rest. Vzz is the tensor's principal value of largest size. A coupling is the size of eQVzz/h, for the isotope's tabulated quadrupole moment Q (Stone, IAEA, INDC(NDS)-0833, 2021). A site's number counts its element's sites in the structure's order.", "Spin–orbit coupling is left out, which can move the gradients at and beside W. In our tests it moved some heavy elements' by next to nothing, and Bi's in Bi₂Se₃ by over half.", "We haven't compared a gradient at W1 and W2 with measurement, so the known error doesn't cover it.", "The remaining notes are on the crystal's structure and ground state.", "r²SCAN puts the magnetic metals Cr, Fe and Co too low in energy beside many of their compounds, so one that has been made can seem unstable, most of all where that element is among its competing phases."], "caution": "Some of these results are doubtful; see the notes after them.", "values": {"sites": {"V1": {"Vzz_1e21_V_per_m2": 0.76, "asymmetry": 0.3, "Vzz_axis": "towards a neighbouring V", "isotope": "51V", "quadrupole_coupling_size_MHz": 0.961, "highest_NQR_line_MHz": 0.204}, "V2": {"Vzz_1e21_V_per_m2": -0.31, "asymmetry": 0.01, "Vzz_axis": "along a", "isotope": "51V", "quadrupole_coupling_size_MHz": 0.387, "highest_NQR_line_MHz": 0.083}, "W1": {"Vzz_1e21_V_per_m2": -3.39, "asymmetry": 0.84}, "W2": {"Vzz_1e21_V_per_m2": -0.77, "asymmetry": 0.64}, "Cr": {"Vzz_1e21_V_per_m2": 0.67, "asymmetry": 0.37, "isotope": "53Cr", "quadrupole_coupling_size_MHz": 2.44, "highest_NQR_line_MHz": 1.25}}}, "structure": {"cell": {"a": 9.041, "b": 4.242, "c": 6.562, "beta": 102.31}, "sites": [["V", "4i", 0.1156, 0, 0.6635], ["V", "4i", 0.3311, 0, 0.0059], ["W", "2a", 0, 0, 0], ["W", "4i", 0.439, 0, 0.6643], ["Cr", "4i", 0.2229, 0, 0.3333]], "relaxed_in": "r²SCAN", "starting_structure": "a calculated one from the Alexandria database"}, "ground_state": {"method": "r²SCAN", "program": "dft", "energy_above_hull_meV_per_atom": 53, "magnetic_order": "none"}, "notes_on_the_results": {"notes": ["By Löwdin's projections, V1's d orbitals hold 3.92 electrons, and dxy + dx²−y² − (dxz + dyz)/2 − dz² is +0.01, with z along the axis of Vzz; V2's d orbitals hold 3.99 electrons, and dxy + dx²−y² − (dxz + dyz)/2 − dz² is −0.01, with z along the axis of Vzz. These counts move charge from anions to cations, so they compare only between sites with like neighbours, and to about 0.03 electron. A positive imbalance makes Vzz more positive, but uneven p orbitals, which aren't counted, often outweigh it.", "At W1, W2 and Cr, a coarser mesh of k-points may change the gradient by up to a quarter, or by 0.04 × 10²¹ V/m² where it is small.", "Where the asymmetry is near 1, Vzz's sign and axis say little."]}, "run_times": {"this_property": ["r²SCAN single point with electric field gradients, 2 runs (9 atoms): 25 s (1,600 k-points) and 46 s (3,520 k-points) on 16 vCPUs (AMD EPYC).", "r²SCAN single point (9 atoms, 784 k-points): 17 s on 16 vCPUs (AMD EPYC).", "Together these used 23 vCPU-minutes."]}}